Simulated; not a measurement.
{"formula": "Sr3Y3ScSe8", "space_group": "R-3m", "property": "relaxed structure and formation energy", "method": {"name": "r²SCAN+rVV10", "program": "dft"}, "notes": ["A learned potential took the relaxation's first steps, and DFT finished it. No distortion of lower symmetry was looked for, except any that an order of spins or orbitals brings, so the crystal may be unstable against one.", "The hull is built from a list of measured and predicted phases of these elements, in the same method. Most of those were relaxed by a learned potential and then loosely by DFT, which in a few left the potential's cell as it was.", "In our tests the cohesive energies of 22 transition metals missed by 0.4 eV per atom on average, and a compound carries its elements' errors in proportion.", "The states at the Fermi level are averaged over about 0.1 eV.", "A label such as Se1 counts that element's sites, in the structure's order.", "Our list of phases has no other structure of this formula, so none was compared."], "values": {"formation_energy_eV_per_atom": -2.195, "energy_above_hull_meV_per_atom": 37, "cohesive_energy_eV_per_atom": 5.17, "band_gap_eV": 0.0, "states_at_fermi_level_per_eV_per_atom": 0.29, "unenhanced_sommerfeld_coefficient_mJ_per_K2_per_mol_of_atoms": 0.68, "density_g_per_cm3": 4.86, "volume_Å3_per_atom": 27.5, "magnetic_order": "none", "dimensions_of_bonding": 3, "is_polar": false, "nearest_neighbours_Å": {"Sc–Se": 2.79, "Y–Se": 2.87, "Sr–Se": 3.03}, "neighbours": {"Sr": "6 Se (2 at 3.03 and 4 at 3.05 Å) [SrSe₆ octahedron, angles 82 to 98°]", "Y": "6 Se (4 at 2.87 and 2 at 2.88 Å) [YSe₆ octahedron, angles 85 to 95°]", "Sc": "6 Se at 2.79 Å [ScSe₆ octahedron]", "Se1": "3 Y at 2.88 Å and 3 Sr at 3.03 Å", "Se2": "1 Sc at 2.79 Å, 2 Y at 2.87 Å and 2 Sr at 3.05 Å"}, "lowest_mixture_of_other_formulas": [{"formula": "SrSe", "space_group": "Fm-3m", "share_of_atoms": 0.356, "formation_energy_eV_per_atom": -2.388, "structure_is_from": "the Materials Project"}, {"formula": "Y5Se6", "space_group": "C2/m", "share_of_atoms": 0.342, "formation_energy_eV_per_atom": -2.163, "structure_is_from": "Alexandria"}, {"formula": "SrY2Se4", "space_group": "Pnma", "share_of_atoms": 0.156, "formation_energy_eV_per_atom": -2.282, "structure_is_from": "the Materials Project"}, {"formula": "Sc5Se6", "space_group": "C2/m", "share_of_atoms": 0.147, "formation_energy_eV_per_atom": -1.963, "structure_is_from": "Alexandria"}], "energy_above_that_mixture_meV_per_atom": 37}, "structure": {"cell": {"a": 8.215, "c": 21.176}, "sites": [["Sr", "9d", 0.5, 0, 0.5], ["Y", "9e", 0.5, 0, 0], ["Sc", "3a", 0, 0, 0], ["Se", "6c", 0, 0, 0.2561], ["Se", "18h", 0.1622, 0.8378, 0.074]], "relaxed_in": "r²SCAN+rVV10", "before_relaxation": {"source": "a calculated one from the Alexandria database", "space_group": "R-3m", "cell": {"a": 8.271, "c": 21.423}, "sites": [["Sr", "9d", 0.5, 0, 0.5], ["Y", "9e", 0.5, 0, 0], ["Sc", "3a", 0, 0, 0], ["Se", "6c", 0, 0, 0.2561], ["Se", "18h", 0.1619, 0.8381, 0.0737]]}}, "notes_on_the_results": {"notes": ["Through its 6 Se, Sr shares edges with 4 Sr, 4 Y and 2 Sc, and corners with 6 Y. Through its 6 Se, Y shares edges with 4 Sr, 4 Y and 2 Sc, and corners with 6 Sr. Through its 6 Se, Sc shares edges with 6 Sr and 6 Y.", "The formation energy is relative to fcc Sr (ferromagnetic in r²SCAN+rVV10, unlike the real metal; the moments lower that metal by about 8 meV per Sr atom), hcp Y (ferromagnetic in r²SCAN+rVV10, unlike the real metal; the moments lower that metal by about 40 meV per Y atom), hcp Sc (ferromagnetic in r²SCAN+rVV10, unlike the real metal; the moments lower that metal by about 40 meV per Sc atom) and trigonal Se.", "No lower state came from starting with parallel spins.", "Its Fermi level lies about 0.9 eV above a gap of about 1.7 eV, with 2 electrons between them for every 15 atoms."], "on_the_method": {"known_error": "On compounds with a large volume per atom in our tests, it missed measured formation enthalpies by 0.06 eV per atom and volumes by 1.7% on average. Its competing phases and elements may have used any of our builds. Put on one zero, their energies agreed within 0.13 meV per atom in nine of ten, but about one magnetic run in fifty ended in another state."}}, "run_times": {"relaxation_and_ground_state": ["The learned potential PET-MAD, first guess at the structure, which DFT may not use (15 atoms): 18 s on 4 vCPUs (AMD EPYC).", "r²SCAN+rVV10 single point, 2 runs (15 atoms): 15 s (108 k-points, light settings) and 27 s (3×3×3 k-mesh, spin-polarised) on 4 vCPUs (Intel Xeon).", "r²SCAN+rVV10 single point, 3 runs (15 atoms): from 10 s to 17 s (both of those: 108 k-points, spin-polarised, light settings) on 16 vCPUs (Intel Xeon), summing to 43 s.", "r²SCAN+rVV10 relaxation (15 atoms, 98 k-points, 5 steps): 19 s on 16 vCPUs (Intel Xeon).", "r²SCAN+rVV10 single point with band energies (15 atoms, 5×5×5 k-mesh, bands at 65 k-points): 23 s on 16 vCPUs (Intel Xeon).", "Together these used 27 vCPU-minutes."]}}